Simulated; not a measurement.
{"formula": "C4H12O10Sr", "space_group": "P-1", "property": "relaxed structure and formation energy", "method": {"name": "r²SCAN+rVV10", "program": "dft", "known_error": "On molecular and organic crystals with hydrogen in our tests, none with a Hubbard U, it put 14 formation energies 0.1 eV per atom below their measured enthalpies, and made volumes 5% too small, on average. Its competing phases and elements may have used one too. Put on one zero, their energies agreed within 0.13 meV per atom in nine of ten, but about one magnetic run in fifty ended in another state."}, "notes": ["The hull is built from a list of measured and predicted phases of these elements, in the same method. Most of those were relaxed by a learned potential and then loosely by DFT, which in a few left the potential's cell as it was.", "The formation energy leaves out zero-point energy, which matters with so much hydrogen.", "An organic compound can lie far above the hull and still keep, since its bonds change only over high barriers.", "The groups are judged by their atoms' distances, and leave out bonds to metals.", "A label such as H1 counts that element's sites, in the structure's order.", "Our list of phases has no other structure of this formula, so none was compared.", "The gap in r²SCAN+rVV10 is typically 20 to 30% too narrow, by our tests."], "structure": {"cell": {"a": 6.244, "b": 8.421, "c": 10.256, "alpha": 95.89, "beta": 105.22, "gamma": 107.09}, "sites": [["Sr", "2i", 0.1523, 0.2936, 0.2244], ["H", "2i", 0.0357, 0.2588, 0.7923], ["H", "2i", 0.1933, 0.5127, 0.9315], ["H", "2i", 0.244, 0.7783, 0.0521], ["H", "2i", 0.2034, 0.9467, 0.0513], ["H", "2i", 0.2163, 0.8681, 0.6334], ["H", "2i", 0.2883, 1.0181, 0.7618], ["H", "2i", 0.267, 0.2696, 0.6247], ["H", "2i", 0.2484, 0.0124, 0.4134], ["H", "2i", 0.3195, 0.5301, 0.5706], ["H", "2i", 0.4138, 0.1885, 0.0248], ["H", "2i", 0.4838, 0.1602, 0.4486], ["H", "2i", 0.5313, 0.1521, 0.1684], ["C", "2i", 0.0826, 0.3702, 0.7455], ["C", "2i", 0.1167, 0.6545, 0.3856], ["C", "2i", 0.3099, 0.3789, 0.7069], ["C", "2i", 0.4864, 0.3605, 0.8336], ["O", "2i", 0.1167, 0.8237, 0.0215], ["O", "2i", 0.1154, 0.5192, 0.8359], ["O", "2i", 0.1804, 0.5296, 0.411], ["O", "2i", 0.2041, 0.8002, 0.4619], ["O", "2i", 0.2202, 0.8944, 0.7294], ["O", "2i", 0.3141, 0.1297, 0.4045], ["O", "2i", 0.3394, 0.5131, 0.099], ["O", "2i", 0.3798, 0.1484, 0.1062], ["O", "2i", 0.4057, 0.5326, 0.6674], ["O", "2i", 0.4419, 0.2155, 0.8652]], "relaxed_in": "r²SCAN+rVV10", "before_relaxation": {"source": "a measured one from the Crystallography Open Database", "space_group": "P-1", "cell": {"a": 6.403, "b": 8.432, "c": 10.493, "alpha": 95.2, "beta": 106.4, "gamma": 107.05}, "sites": [["Sr", "2i", 0.1601, 0.3039, 0.2255], ["H", "2i", 0.043, 0.275, 0.78], ["H", "2i", 0.159, 0.508, 0.899], ["H", "2i", 0.196, 0.762, 0.043], ["H", "2i", 0.198, 0.911, 0.048], ["H", "2i", 0.2, 0.873, 0.652], ["H", "2i", 0.252, 0.985, 0.755], ["H", "2i", 0.257, 0.286, 0.633], ["H", "2i", 0.265, 0.043, 0.415], ["H", "2i", 0.337, 0.526, 0.596], ["H", "2i", 0.398, 0.179, 0.043], ["H", "2i", 0.454, 0.152, 0.433], ["H", "2i", 0.494, 0.15, 0.157], ["C", "2i", 0.0837, 0.3674, 0.7416], ["C", "2i", 0.1152, 0.653, 0.3882], ["C", "2i", 0.3036, 0.3729, 0.708], ["C", "2i", 0.4782, 0.3496, 0.8325], ["O", "2i", 0.111, 0.8144, 0.0171], ["O", "2i", 0.1185, 0.517, 0.8311], ["O", "2i", 0.1799, 0.5291, 0.4108], ["O", "2i", 0.1986, 0.7971, 0.463], ["O", "2i", 0.1988, 0.8858, 0.7272], ["O", "2i", 0.3204, 0.1356, 0.4017], ["O", "2i", 0.3397, 0.5297, 0.1062], ["O", "2i", 0.3739, 0.149, 0.109], ["O", "2i", 0.4032, 0.5258, 0.6684], ["O", "2i", 0.4228, 0.2093, 0.8662]]}}, "values": {"formation_energy_eV_per_atom": -1.179, "energy_above_hull_meV_per_atom": 74, "cohesive_energy_eV_per_atom": 4.49, "band_gap_eV": 4.84, "gap_is_direct": false, "least_direct_gap_eV": 4.93, "density_g_per_cm3": 2.1, "volume_Å3_per_atom": 9.03, "magnetic_order": "none", "covalent_groups_of_non_metals_per_formula_unit": {"C4H4O6": 1, "H2O": 4}, "dimensions_of_bonding": 1, "is_polar": false, "nearest_neighbours_Å": {"H–O": 0.97, "H–C": 1.1, "C–O": 1.25, "Sr–O": 2.54}, "neighbours": {"Sr": "8 O at 2.54 to 2.62 Å", "H1 and H7": "1 C at 1.10 Å", "H2, H4, H6, H9 and H10": "1 O at 0.98 to 0.99 Å, facing 1 O at 1.64 to 1.72 Å (O–H···O 162 to 179°)", "H3, H5, H8, H11 and H12": "1 O at 0.97 to 0.98 Å, facing 1 O at 1.77 to 1.90 Å (O–H···O 157 to 175°)", "C1 and C3": "1 H at 1.10 Å, 1 O at 1.41 Å and 2 C at 1.52 to 1.55 Å", "C2 and C4": "2 O at 1.25 to 1.27 Å (124 to 125° apart) and 1 C at 1.52 Å", "O1, O5, O6 and O8": "2 H at 0.97 to 0.99 Å (101 to 109° apart) and 1 Sr at 2.54 to 2.59 Å", "O2 and O9": "1 H at 0.99 Å, 1 C at 1.41 Å and 1 Sr at 2.58 to 2.62 Å", "O3 and O7": "1 C at 1.25 to 1.26 Å and 1 Sr at 2.54 to 2.55 Å", "O4 and O10": "1 C at 1.27 Å"}, "lowest_mixture_of_other_formulas": [{"formula": "H2O", "space_group": "R-3", "share_of_atoms": 0.667, "formation_energy_eV_per_atom": -1.067, "structure_is_from": "the Materials Project"}, {"formula": "SrCO3", "space_group": "Pnma", "share_of_atoms": 0.185, "formation_energy_eV_per_atom": -2.512, "structure_is_from": "the Materials Project"}, {"formula": "C", "share_of_atoms": 0.093}, {"formula": "CO2", "space_group": "Pa-3", "share_of_atoms": 0.056, "formation_energy_eV_per_atom": -1.384, "structure_is_from": "the Materials Project"}], "energy_above_that_mixture_meV_per_atom": 74}, "measured": ["Measured at 298 K: a = 6.403 Å, b = 8.432 Å, c = 10.493 Å, α = 95.20°, β = 106.40° and γ = 107.05° (Journal of the American Chemical Society, 2009; COD 4105179). The relaxed volume is 4.4% smaller. In the measured cell, the relaxed fractional coordinates put every atom but H within 0.16 Å of its measured place, and every H within 0.35 Å. A measured place of H is often rough, above all where it was found with X-rays, which hardly see H and put it too near the atom that it is bonded to.", "Measured: volume 9.45 Å³/atom (298 K, diffraction)."], "notes_on_the_results": {"notes": ["DFT reaches this structure both by itself and after a learned potential has taken the relaxation's first steps. No distortion of lower symmetry was looked for, except any that an order of spins or orbitals brings, so the crystal may be unstable against one.", "The strongest bonds, judged by their lengths, form chains, and the shortest contact between those is H–O at 1.64 Å. Between atoms other than H it is O–O at 2.63 Å.", "The formation energy is relative to fcc Sr (ferromagnetic in r²SCAN+rVV10, unlike the real metal; the moments lower it by about 8 meV per atom), H₂ molecules, graphite and O₂ molecules.", "The relaxed crystal is itself among the listed phases, and the Materials Project or the COD lists a sample in its space group.", "No moments survive from a start with parallel spins.", "The band gap is indirect, from the zone-boundary point k = (0, 0.5, 0) to the zone-boundary point k = (0.5, 0, −0.5). The least direct gap lies at the zone-boundary point k = (0.5, 0, −0.5). Here k is in the reciprocal axes of the conventional cell."]}, "run_times": {"relaxation_and_ground_state": ["The learned potential PET-MAD, first guess at the structure, which DFT may not use (54 atoms): 41 s on 4 vCPUs (AMD EPYC).", "r²SCAN+rVV10 single point, 2 runs (54 atoms, 24 k-points, spin-polarised): 13 to 19 s each on 16 vCPUs (AMD EPYC).", "r²SCAN+rVV10 relaxation, 3 runs (54 atoms): from 19 s (12 k-points, 11 steps) to 35 s (24 k-points, 13 steps) on 16 vCPUs (AMD EPYC), summing to 75 s.", "r²SCAN+rVV10 single point with band energies, 3 runs (54 atoms, 24 k-points): from 12 s (bands at 15 k-points) to 24 s (bands at 86 k-points) on 16 vCPUs (AMD EPYC), summing to 52 s.", "Together these used 45 vCPU-minutes."]}}